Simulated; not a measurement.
{"formula": "Pr2Ti2O5S2", "space_group": "I4/mmm", "property": "Seebeck coefficient against doping and temperature", "of": {"carriers": "holes"}, "method": {"name": "Boltzmann equation at a constant relaxation time, on HSE06's bands without spin–orbit coupling, as our own script fitted them to its levels and r²SCAN's", "program": "Our DFT code and BoltzTraP2 26.3.1", "known_error": "In our only tests with gaps over 1 eV in r²SCAN, on three oxides and TiCoSb, whose gaps reach 2.2 eV, it fell short of all 14 measured coefficients, typically by a third. Those tests were with spin–orbit coupling. Our checks add no k-points between the lines that a note describes, so a value can occasionally be off by several times what they show, above all where many bands cross near an edge, as in a supercell."}, "notes": ["Each mass is that of one parabolic band with as many holes and the same conductivity or Seebeck coefficient.", "While one sign of carrier conducts, the coefficient depends on how the relaxation time changes with energy, and not on its length. The second set of values has scattering in proportion to the density of states, which in doped crystals missed measurements by more, nearly always falling short, and sometimes had the wrong sign.", "Doping only moves the Fermi level in the static crystal's bands, which is crude at 10²¹ per cm³. Phonon drag and polarons are left out, and whether the crystal can be so doped or so heated isn't calculated.", "The remaining notes are on the crystal's structure and ground state.", "Pr is calculated as trivalent, with its 4f electrons held in the core, so their moment and levels are left out. Its PAW file is pslibrary's, regenerated with an added f projector that was set by agreement with VASP.", "Pr's filled 4f level can really lie above the anions' bands, and narrow the gap greatly.", "The gap in r²SCAN is typically 20 to 30% too narrow, by our tests."], "caution": "Some of these results are doubtful; see the notes after them.", "values": {"net_doping_per_cm3": [1e+18, 1e+19, 1e+20, 1e+21], "seebeck_coefficient_microvolt_per_K": {"300 K": [558, 360, 163, 40], "600 K": [630, 431, 236, 92], "900 K": [687, 489, 294, 132]}, "seebeck_coefficient_with_scattering_by_density_of_states_microvolt_per_K": {"300 K": [551, 353, 154, -47], "600 K": [598, 400, 200, 13], "900 K": [636, 437, 239, 62]}, "seebeck_coefficient_by_axis_microvolt_per_K": {"a": {"300 K": [558, 360, 163, 36], "600 K": [628, 430, 234, 90], "900 K": [686, 488, 292, 131]}, "c": {"300 K": [null, null, null, null], "600 K": [null, null, null, null], "900 K": [null, null, null, null]}}, "conductivity_over_relaxation_time_1e18_per_ohm_m_s": {"300 K": [0.042, 0.42, 4.2, 28], "600 K": [0.038, 0.38, 3.7, 26], "900 K": [0.032, 0.32, 3.1, 24]}, "conductivity_over_relaxation_time_by_axis_1e18_per_ohm_m_s": {"a": {"300 K": [0.063, 0.63, 6.2, 40], "600 K": [0.056, 0.56, 5.5, 38], "900 K": [0.047, 0.47, 4.6, 36]}, "c": {"300 K": [null, null, null, null], "600 K": [null, null, null, null], "900 K": [null, null, null, null]}}, "undoped_seebeck_coefficient_microvolt_per_K": {"900 K": 60}, "undoped_seebeck_coefficient_with_scattering_by_density_of_states_microvolt_per_K": {"900 K": -38}, "undoped_seebeck_coefficient_by_axis_microvolt_per_K": {"a": {"900 K": null}, "c": {"900 K": null}}, "undoped_conductivity_over_relaxation_time_1e18_per_ohm_m_s": {"900 K": 3.5e-05}, "undoped_conductivity_over_relaxation_time_by_axis_1e18_per_ohm_m_s": {"a": {"900 K": 5.2e-05}, "c": {"900 K": null}}, "undoped_carriers_of_each_sign_per_cm3": {"900 K": 560000000000000.0}, "fermi_level_below_the_valence_band_top_eV": {"300 K": [-0.12, -0.06, 0.02, 0.2], "600 K": [-0.27, -0.15, -0.02, 0.17], "900 K": [-0.46, -0.28, -0.09, 0.15]}, "conductivity_mass_in_electron_masses": {"300 K": [0.67, 0.67, 0.68, 1.0], "600 K": [0.75, 0.75, 0.77, 1.1], "900 K": [0.88, 0.89, 0.91, 1.2]}, "seebeck_mass_in_electron_masses": {"300 K": [1.7, 1.6, 1.5, 1.3], "600 K": [1.4, 1.4, 1.4, 1.6], "900 K": [1.5, 1.5, 1.5, 1.7]}, "highest_power_factor_over_relaxation_time_1e10_W_per_m_K2_s": {"300 K": 11, "600 K": 23, "900 K": 43}, "doping_at_that_power_factor_per_cm3": {"300 K": 9e+19, "600 K": 3e+20, "900 K": 1e+21}, "seebeck_coefficient_at_that_power_factor_microvolt_per_K": {"300 K": 170, "600 K": 161, "900 K": 132}, "gap_of_these_bands_eV": 2.05}, "structure": {"cell": {"a": 3.866, "c": 23.421}, "sites": [["Pr", "4e", 0, 0, 0.3351], ["Ti", "4e", 0, 0, 0.0765], ["O", "2a", 0, 0, 0], ["O", "8g", 0, 0.5, 0.0949], ["S", "4e", 0, 0, 0.2029]], "relaxed_in": "r²SCAN", "starting_structure": "a measured one from the Crystallography Open Database"}, "ground_state": {"method": "r²SCAN", "program": "our DFT code", "energy_above_hull_meV_per_atom": 0, "magnetic_order_without_4f_moments": "none"}, "notes_on_the_results": {"notes": ["The bands are r²SCAN's, corrected by a fit to HSE06's own levels at 58 k-points. Near the edges the fit misses a point that is left out of it by about 2 meV, on average.", "The bands have a gap of 2.05 eV, against a gap of 1.23 eV in r²SCAN. The 4f electrons of Pr are held in the core. That leaves out their moments, which would scatter the carriers, and their levels, which may lie in the gap and trap them.", "Within 0.3 eV of their top, the valence bands have maxima at the zone-boundary point k = (0, 0, 1) (one valley, shared by 2 bands), at a point near k = (0.08, 0.08, 0) (4 valleys, 0.20 eV lower) and at a point near k = (0.08, 0, 0.1) (4 valleys, 0.23 eV lower). Here k is in the reciprocal axes of the conventional cell. Valleys with a barrier of under 15 meV between them count as one. Where two bands cross, the interpolation can make the crossing look like a valley.", "These bands leave out spin–orbit coupling, which our DFT code can't give with the PAW files that we made to hold 4f in the core. It would change the coefficient wherever it splits or moves a band's edge, and may well split the holes', which several bands share. In VASP's r²SCAN, the bands have a gap of 1.15 eV with it, and a gap of 1.23 eV without.", "The sums count the calculated bands' states within 1.2 eV of the band edges, with BoltzTraP2's limit on the Fermi function's argument (fd._FD_XMAX) set to 60. For the second set, our script finds the mean squared velocity at each energy in bins of 0.005 meV, on up to eight randomly shifted k-meshes.", "BoltzTraP2 interpolated the bands from 418 k-points that symmetry leaves distinct, and misses further points near the edges by about 2 meV. The crystal's lattice planes lie up to 11.7 Å apart, so each k-point near a band edge was put on a line of 16 across the zone, at right angles to those planes. As a check, the sums were repeated with lines of half as many, and with a Fourier series that is smoother from one line to the next, each time with other random shifts. That changes the given tables of Seebeck coefficients and conductivities by 5% or less, with a coefficient's size taken as at least 86 μV/K and at most 500. Any that it changes by over 5%, or doesn't give, is null, as is an axis's coefficient wherever its conductivity is. So is any mass or power factor that rests on one, or itself changes by over 10%, or whose best doping isn't settled. The values along an axis are null wherever it conducts under 2% as well as the best, since the fit's errors of a few meV can exceed the bands' own dispersion along it.", "The undoped values hang on the gap, and the coefficient above all on the assumption that electrons and holes have the same relaxation time. At 900 K the two sets disagree even in its sign, so the bands alone don't settle it. At 900 K they hold only for a perfect crystal, since a real one's defects can outnumber so few carriers. At 300 and 600 K so few carriers cross the gap that they aren't given.", "The values without an axis are for grains of all orientations side by side. It can conduct under 5% as well along c as it does at best, so the coefficient there is of little use.", "The highest power factor is sought among the dopings of 10¹⁷ to 10²¹ per cm³ that give the coefficient the carriers' own sign, and leave the Fermi level within 0.5 eV of the gap. At 900 K it is still rising at one of those limits."]}, "run_times": {"this_property": ["Our DFT code, r²SCAN single point with band energies, 5 runs (11 atoms, 49 k-points): from 6 s (bands at 3 k-points) to 11 s (bands at 64 k-points) on 4 vCPUs (AMD EPYC), summing to 43 s.", "Gaussian-process model of a hybrid's correction to the bands, 3 runs: 1 to 2 s each on 4 vCPUs (Intel Xeon), summing to 4 s.", "Our DFT code, HSE06 single point with band energies, 2 runs (11 atoms, 49 k-points, light settings): 2.9 min (bands at 20 k-points) and 4.0 min (bands at 28 k-points) on 16 vCPUs (AMD EPYC).", "Our DFT code, r²SCAN single point with band energies, 2 runs (11 atoms, 49 k-points): 7 s (bands at 147 k-points) and 9 s (bands at 148 k-points) on 16 vCPUs (Intel Xeon).", "BoltzTraP2, band interpolation and Boltzmann transport, 3 runs (11 atoms, 9 bands): from 16 s (225 irreducible k-points) to 24 s (418 irreducible k-points) on 4 vCPUs (AMD EPYC), summing to 59 s.", "BoltzTraP2, band interpolation and search for valleys (11 atoms, 9 bands, 129 irreducible k-points): 4 s on 4 vCPUs (AMD EPYC).", "Together these used 2.0 vCPU-hours."]}}